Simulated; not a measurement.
{"formula": "Li3Nd3W2O12", "space_group": "Ia-3d", "property": "band gap", "method": {"name": "HSE06, without phonons or spin–orbit coupling, but for the values that name the coupling", "program": "our DFT code"}, "notes": ["Real 4f levels can lie within the gap, and absorb light below it.", "The remaining notes are on the crystal's structure and ground state.", "Nd is calculated as trivalent, with its 4f electrons held in the core, so their moment and levels are left out. Its PAW file is pslibrary's, regenerated with an added f projector that was set by agreement with VASP.", "The ground state's values with spin–orbit coupling are our DFT code's without it, plus the changes that VASP finds in r²SCAN, since our DFT code can't add it with our PAW files that hold 4f electrons in the core."], "values": {"band_gap_eV": 4.8, "gap_type": "indirect, but nearly direct", "valence_top_at": "P", "conduction_bottom_at": "Γ", "least_direct_gap_eV": 4.81, "least_direct_gap_at": "Γ", "band_gap_with_spin_orbit_eV": 4.74, "least_direct_gap_with_spin_orbit_eV": 4.75}, "structure": {"cell": {"a": 12.488}, "sites": [["Li", "24d", 0.375, 0, 0.25], ["Nd", "24c", 0.125, 0, 0.25], ["W", "16a", 0, 0, 0], ["O", "96h", 0.0289, 0.0513, 0.6427]], "relaxed_in": "r²SCAN", "starting_structure": "a calculated one from the Materials Project"}, "ground_state": {"method": "r²SCAN", "program": "our DFT code", "energy_above_hull_meV_per_atom": 0, "band_gap_eV": 3.74, "band_gap_with_spin_orbit_eV": 3.68, "magnetic_order_without_4f_moments": "none"}, "notes_on_the_results": {"notes": ["The gap with spin–orbit coupling is HSE06's, less the 0.06 eV that the coupling takes from the gap in VASP's r²SCAN on this structure. That is only an estimate. The least direct gap with it is estimated in the same way. The coupling can't be added in our DFT code, since our PAW files with 4f electrons in the core are only scalar-relativistic."], "on_the_method": {"known_error": "In our tests on 35 oxides of early transition metals to which it gave over 4 eV, HSE06's gap was always wider than the measured one, mostly an edge of absorption, by 1.0 eV on average."}}, "run_times": {"this_property": ["Our DFT code, HSE06 single point with band energies (80 atoms, 2×2×2 k-mesh, bands at 1 k-point): 4.0 min on 32 vCPUs (Intel Xeon)."]}}